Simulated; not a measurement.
{"formula": "Hf3SiO8", "space_group": "I-42m", "property": "core-level shift in X-ray photoemission", "of": {"line": "Hf 4f", "reference": "hafnium, in space group 194"}, "method": {"name": "r²SCAN without spin–orbit coupling, with a core electron taken out of one atom in a supercell of 96 atoms, and the valence electrons relaxed (ΔSCF). Our own script subtracts the reference crystal's result", "program": "VASP 6.6.1, with our DFT code and pydefect 0.10.1 for a charged supercell's images", "known_error": "In our tests on 16 lines of oxides with a gap, 11 shifts were 0.4 to 1.5 eV above the measured ones, by 1.1 on average, and the others, which were Ti's and those of the narrow-gap Bi₂O₂Se, were up to 0.8 below them."}, "notes": ["The hole leaves the supercell charged. The screening part includes a correction of +0.47 eV for its periodic images, with the electrons' permittivity of 4.2 to 4.4 that our DFT code gives in r²SCAN.", "Counted from the valence band's top, as the known error's measurements of such crystals are too, a shift tells as much of that top as of the atom's charge. Counted from the Fermi level, as most spectra are, the line would lie higher by up to that top's real distance from the conduction band. The top is r²SCAN's, whose error differs between kinds of state, so a small shift between two crystals with unlike tops may be the functional's.", "The sites of Hf are numbered as the structure lists them, and a value without a site is the mean over its atoms.", "A positive shift is a higher binding energy than the reference's. The initial-state part is from the level's depth in the ground state, and the screening part is positive where the hole is screened less well than in the reference. Satellites, vibrations and surfaces are left out.", "The level's depth is from the crystal's own cell, and the screening part from two runs of the supercell with the same settings, with the hole and without. There the hole's atom is a species of its own, and the others may have softer PAW files.", "The reference was calculated at its measured structure.", "The remaining notes are on the crystal's structure and ground state.", "The gap in r²SCAN is typically 20 to 30% too narrow, by our tests."], "structure": {"cell": {"a": 4.934, "c": 10.405}, "sites": [["Hf", "2a", 0, 0, 0], ["Hf", "4d", 0, 0.5, 0.25], ["Si", "2b", 0, 0, 0.5], ["O", "8i", 0.19, 0.19, 0.1614], ["O", "8i", 0.2026, 0.2026, 0.4162]], "relaxed_in": "r²SCAN", "starting_structure": "an ordered model of a disordered alloy, made by putting other elements into a structure from the Materials Project or the Crystallography Open Database and relaxing it with the learned potential PET-OMat"}, "values": {"binding_energy_from_the_valence_band_top_eV": 14.47, "binding_energy_shift_eV": 0.27, "initial_state_part_eV": -1.69, "screening_part_eV": 1.96, "binding_energy_from_the_valence_band_top_by_site_eV": {"Hf1": 14.81, "Hf2": 14.29}, "binding_energy_shift_by_site_eV": {"Hf1": 0.62, "Hf2": 0.1}, "initial_state_part_by_site_eV": {"Hf1": -1.35, "Hf2": -1.86}, "screening_part_by_site_eV": {"Hf1": 1.96, "Hf2": 1.96}, "counted_from": "the valence band's top", "reference_counted_from": "the Fermi level"}, "ground_state": {"method": "r²SCAN", "program": "our DFT code", "energy_above_hull_meV_per_atom": 58, "magnetic_order": "none"}, "run_times": {"this_property": ["Our DFT code, r²SCAN DFPT permittivity and Born charges with their ground state (12 atoms, 75 k-points, further k-points of its own for the field's response): 19 s on 4 vCPUs (AMD EPYC).", "pydefect, image-charge correction: 2 s on 4 vCPUs (AMD EPYC).", "Its runs, timed or not, include those on its reference."]}}